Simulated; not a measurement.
{"formula": "Fe5Pt", "space_group": "Cmmm", "property": "orbital make-up of the electronic states", "method": {"name": "r²SCAN, with Löwdin's projections of the states", "program": "our DFT code", "known_error": "In our tests on 61 crystals, our DFT code and VASP agreed within 0.05 eV on a centre and 1 point on a share nine times in ten, but another choice of orbitals often changes a share by 10 to 60% of itself, and typically moves a centre by 0.1 eV, or by 0.3 for an early metal's d and 0.7 for a metal's p."}, "notes": ["Our DFT code projects the states on free atoms' orbitals, made orthogonal by Löwdin's method, and our own script averages over energy, so counts and shares are approximate.", "A shell's centre is the mean energy of the middle 80% of its filled states, over all its element's atoms, and its marks are the means around their 10% and 90% points. Its count includes its share of the bonds, so a formally empty shell has one too.", "Energies are from the Fermi level, and states are counted down to −12 eV. A shell may have gaps between its marks, so its centre is a mean and needn't be a level. Weight in a distant band can pull a mark far out, and the centre too.", "Densities of states are of both spins, and are converged to about 5%, except beside narrow peaks and in dips. Those at the Fermi level are averaged over about 0.1 eV, so beside a steep edge they take in its tail.", "The rest of the states lies in shells that aren't named, such as most elements' outer s, or in no orbital, as between the atoms. Most metals' empty p shells aren't projected on, so their neighbours' counts and shares take in part of that weight.", "These states are calculated without spin–orbit coupling, which would split Pt 5d.", "The remaining notes are on the crystal's structure and ground state.", "r²SCAN can give a metal moments that are too large, or that the real one lacks, and can choose the wrong order."], "values": {"filled_shells": {"Fe 3d": {"electrons_per_atom": 6.7, "centre_eV": -2.78, "lower_mark_eV": -5.0, "upper_mark_eV": -1.0}, "Pt 5d": {"electrons_per_atom": 9.0, "centre_eV": -4.48, "lower_mark_eV": -6.0, "upper_mark_eV": -1.9}}, "states_at_the_fermi_level_per_eV_per_atom": 0.38, "mean_states_per_eV_per_atom_in_ranges_from_the_fermi_level": {"−1.5 to 0 eV": 0.96, "−0.3 to 0 eV": 0.32, "0 to 0.3 eV": 0.51, "0 to 1.5 eV": 0.67}, "shares_at_the_fermi_level_percent": {"Fe 3d": 69, "Pt 5d": 8, "the rest": 24}, "states_at_the_fermi_level_per_eV_per_atom_of_its_element": {"Fe 3d": 0.31, "Pt 5d": 0.18}}, "structure": {"cell": {"a": 4.123, "b": 8.865, "c": 4.116}, "sites": [["Fe", "2a", 0, 0, 0], ["Fe", "4i", 0, 0.3279, 0], ["Fe", "4j", 0, 0.17, 0.5], ["Pt", "2c", 0.5, 0, 0.5]], "relaxed_in": "r²SCAN", "starting_structure": "a calculated one from the Alexandria database"}, "ground_state": {"method": "r²SCAN", "program": "our DFT code", "energy_above_hull_meV_per_atom": 0, "magnetic_order": "ferromagnetic"}, "notes_on_the_results": {"notes": ["Within 1.5 eV of the Fermi level the density of states, per eV and atom and averaged over about 0.1 eV, is highest (1.56) at −1.20 eV. Within 1.5 eV of the Fermi level it is lowest (0.31) at −0.15 eV."]}, "run_times": {"this_property": ["Our DFT code, r²SCAN single point with density of states (6 atoms, 900 k-points, 5,184-point k-mesh for the density of states, spin-polarised): 48 s on 16 vCPUs (AMD EPYC)."]}}